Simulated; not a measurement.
{"material": "amorphous Si₅₈B₃₃Zn₉ oxide", "family": "silicate glasses and oxynitrides", "design": {"base": "Si", "second": "Zn", "second_percent": 9, "third": "B", "third_percent": 33, "fourth": null, "fourth_percent": 0, "nitrogen": 0}, "nominal_atomic_percent": {"B": 12.02, "O": 63.57, "Si": 21.13, "Zn": 3.28}, "method": "One cell of this glass, which learned potentials quenched from the melt and DFT then relaxed. One cell's values scatter about the glass's. Springs kept the hot anions from pairing. So fast a quench leaves more disorder than a real glass has, and the composition may really crystallise or unmix. VASP then calculated the cells in r²SCAN+rVV10 at one k-point, without spin. A cell counts as relaxed if no force is over 0.15 eV/Å. A learned potential proposes how the ions follow a strain or a field, and directions in which it slides are pinned. That can leave one cell's modulus a fifth too high. The moduli are Voigt's averages, an upper bound. Neighbours are counted within 1.32 times the cation's usual distance to its three nearest anions, and their means are over the cations. The mean bond length averages each kind of bond's median. The formation energy is from the elements' crystals and molecules, whose runs had their own cutoff and k-meshes, with no correction. The electrons' responses are plain r²SCAN's. The spectrum is of independent electrons on a finer mesh, with the empty bands raised by HSE06's shift. Tauc's line is fitted where α is 30,000 to 200,000 per cm, and no gap is given where it ends well below the cells' lowest transitions. The index is at 633 nm, from ε∞ in a finite field, with that spectrum's dispersion.", "check_against_measurements": {"summary": "Against measurements on dense films and bulk glasses of oxides and oxynitrides, this method's mean error, and its root-mean-square error in a change, were: density 1% low and 5% (45 cases); Young's modulus 18% low and 21% (29 cases); index 1% high and 3% (34 cases); dielectric constant κ 3% low and 37% (76 cases); Tauc gap 13% low and 23% (31 cases, and 1 with no value). Over amorphous materials of all sorts, they were 1% high and 2% for 50 bond lengths, and 1% high and 13% for 53 coordination numbers. No formation energy or thermal conductivity was compared.", "properties": {"density": {"bar": "met", "least_change_taken_as_resolved": "12%"}, "Young's modulus": {"bar": "missed, with an error in a change of 21% (23% among films), against a bar of 11% and 64% for predicting no change", "least_change_taken_as_resolved": "26%"}, "refractive index": {"bar": "missed, with an error in a change of 4.1% among films, against a bar of 3.5% and 19% for predicting no change", "least_change_taken_as_resolved": "7%"}, "dielectric constant κ": {"bar": "missed, with an error in a change of 37% (45% among films), against a bar of 15% and 90% for predicting no change", "least_change_taken_as_resolved": "57%"}, "Tauc gap": {"bar": "missed, with an error in a change of 23%, against a bar of 9% and 39% for predicting no change", "least_change_taken_as_resolved": "26%"}, "mean bond length": {"bar": "missed, with an error in a change of 2.7% among films, against a bar of 2% and 22% for predicting no change", "least_change_taken_as_resolved": "4%"}, "mean coordination number": {"bar": "missed, with an error in a change of 13% (15% among films), against a bar of 10% and 69% for predicting no change", "least_change_taken_as_resolved": "17%"}}}, "atoms_in_the_cell": {"B": 12, "O": 63, "Si": 21, "Zn": 3}, "density_g_per_cm3": 2.4, "youngs_modulus_gpa": 50.193, "mean_coordination": 3.667, "mean_bond_length_angstrom": 1.576, "formation_energy_ev_per_atom": -2.715, "static_dielectric_constant": 4.344, "refractive_index": 1.506, "tauc_gap_ev": 6.595, "bulk_modulus_gpa": 26.879, "shear_modulus_gpa": 21.111, "electronic_dielectric_constant": 2.243, "hse06_gap_between_levels_at_gamma_ev": 5.784, "failures": [], "structure_from_the_learned_potential": {"cubic_cell_side_angstrom": 11.017, "positions_angstrom": {"B": [[1.073, 8.43, 8.088], [5.457, 5.402, 9.305], [0.818, 3.383, 6.177], [8.684, 9.032, 3.317], [6.856, 1.227, 7.902], [0.789, 7.635, 0.358], [0.261, 0.913, 6.745], [6.642, 7.412, 10.274], [10.607, 9.138, 9.739], [5.728, 3.534, 7.475], [3.283, 9.124, 8.848], [8.465, 1.393, 4.582]], "O": [[10.821, 8.369, 8.571], [3.94, 9.704, 9.864], [8.073, 6.636, 7.486], [0.866, 5.421, 2.254], [6.959, 6.789, 0.478], [7.476, 8.361, 3.401], [1.993, 3.592, 8.885], [8.656, 2.293, 5.596], [5.017, 0.532, 0.147], [4.224, 3.504, 7.467], [10.315, 1.066, 7.731], [3.83, 7.11, 5.648], [10.6, 3.805, 0.673], [8.181, 4.828, 5.091], [5.932, 10.171, 2.21], [1.937, 4.214, 6.377], [1.735, 7.705, 1.365], [8.306, 5.288, 9.847], [6.857, 1.724, 1.535], [7.251, 8.468, 9.79], [5.577, 5.675, 4.373], [6.677, 3.484, 3.475], [4.588, 1.066, 5.145], [5.073, 3.826, 1.468], [9.357, 5.993, 1.26], [2.894, 3.102, 0.214], [2.985, 1.113, 9.562], [9.49, 1.067, 3.749], [9.734, 1.283, 1.151], [4.897, 7.976, 3.293], [9.666, 8.805, 4.176], [1.917, 9.258, 8.796], [0.982, 2.069, 6.415], [10.684, 4.009, 5.785], [0.44, 6.368, 10.904], [3.043, 6.245, 3.395], [5.679, 6.695, 9.525], [8.698, 4.057, 7.542], [8.874, 9.862, 7.201], [3.222, 5.867, 7.929], [7.572, 4.188, 1.061], [0.267, 10.563, 2.391], [0.166, 8.761, 10.918], [4.675, 4.543, 9.984], [4.607, 1.367, 2.556], [3.935, 8.381, 7.913], [7.904, 0.832, 8.686], [7.244, 0.78, 4.488], [1.543, 7.666, 7.049], [3.219, 5.616, 0.891], [3.086, 2.872, 4.071], [5.994, 3.686, 6.007], [1.114, 1.91, 1.911], [0.641, 1.909, 10.372], [6.305, 2.448, 8.105], [9.853, 10.262, 9.646], [8.749, 9.992, 2.294], [0.546, 10.77, 6.165], [6.348, 0.352, 6.96], [6.218, 4.812, 8.216], [2.517, 10.894, 0.87], [5.77, 9.772, 4.876], [2.502, 0.287, 3.513]], "Si": [[6.539, 3.282, 1.873], [7.947, 5.289, 8.267], [9.789, 0.192, 2.376], [3.965, 4.283, 0.419], [6.639, 4.501, 4.722], [3.57, 0.047, 10.657], [2.822, 4.32, 7.737], [6.054, 9.093, 3.41], [2.239, 6.265, 2.003], [9.098, 3.803, 5.989], [10.823, 5.356, 1.027], [3.633, 1.397, 3.815], [3.13, 7.255, 7.069], [10.987, 2.246, 0.795], [4.363, 6.748, 4.167], [5.999, 0.257, 5.4], [2.12, 2.412, 9.984], [9.244, 11.01, 8.308], [8.034, 5.588, 0.422], [5.665, 0.621, 1.614], [1.628, 0.37, 2.153]], "Zn": [[7.973, 8.4, 8.054], [10.184, 9.642, 5.686], [4.043, 3.248, 5.549]]}}, "structure_relaxed_by_dft": {"cubic_cell_side_angstrom": 11.0, "positions_angstrom": {"B": [[1.094, 8.41, 8.063], [5.435, 5.404, 9.309], [0.843, 3.362, 6.157], [8.669, 8.977, 3.341], [6.845, 1.243, 7.902], [0.772, 7.608, 0.35], [0.29, 0.888, 6.724], [6.59, 7.453, 10.274], [10.587, 9.124, 9.704], [5.736, 3.566, 7.46], [3.318, 9.082, 8.834], [8.449, 1.399, 4.595]], "O": [[10.815, 8.375, 8.524], [3.972, 9.663, 9.855], [8.012, 6.69, 7.465], [0.853, 5.406, 2.257], [6.951, 6.835, 0.492], [7.445, 8.323, 3.428], [1.993, 3.56, 8.863], [8.638, 2.314, 5.597], [5.008, 0.547, 0.147], [4.237, 3.512, 7.456], [10.303, 1.065, 7.689], [3.852, 7.031, 5.639], [10.564, 3.78, 0.684], [8.204, 4.849, 5.063], [5.945, 10.16, 2.209], [1.966, 4.191, 6.359], [1.724, 7.681, 1.352], [8.295, 5.349, 9.829], [6.856, 1.732, 1.529], [7.163, 8.522, 9.767], [5.615, 5.695, 4.302], [6.694, 3.479, 3.468], [4.572, 1.084, 5.147], [5.046, 3.811, 1.489], [9.333, 5.989, 1.285], [2.889, 3.06, 0.207], [2.973, 1.074, 9.534], [9.477, 1.045, 3.77], [9.709, 1.253, 1.165], [4.855, 7.995, 3.283], [9.653, 8.736, 4.2], [1.947, 9.197, 8.809], [1.006, 2.041, 6.375], [10.689, 3.994, 5.782], [0.416, 6.334, 10.884], [3.055, 6.213, 3.368], [5.623, 6.696, 9.563], [8.696, 4.113, 7.528], [8.834, 9.872, 7.168], [3.208, 5.859, 7.943], [7.527, 4.217, 1.036], [0.264, 10.515, 2.395], [0.142, 8.728, 10.887], [4.673, 4.514, 9.974], [4.608, 1.353, 2.563], [3.965, 8.356, 7.877], [7.891, 0.841, 8.685], [7.221, 0.797, 4.504], [1.563, 7.659, 7.013], [3.187, 5.587, 0.862], [3.064, 2.87, 4.053], [5.989, 3.74, 5.986], [1.114, 1.876, 1.891], [0.624, 1.888, 10.343], [6.337, 2.486, 8.072], [9.829, 10.249, 9.618], [8.731, 9.948, 2.322], [0.583, 10.704, 6.182], [6.309, 0.364, 6.976], [6.211, 4.843, 8.212], [2.52, 10.839, 0.867], [5.753, 9.766, 4.88], [2.5, 0.268, 3.51]], "Si": [[6.528, 3.29, 1.869], [7.928, 5.339, 8.249], [9.77, 0.168, 2.397], [3.95, 4.251, 0.419], [6.659, 4.522, 4.695], [3.574, 0.021, 10.637], [2.828, 4.308, 7.732], [6.036, 9.085, 3.415], [2.229, 6.241, 1.993], [9.1, 3.821, 5.981], [10.789, 5.33, 1.035], [3.617, 1.394, 3.81], [3.146, 7.229, 7.047], [10.957, 2.218, 0.788], [4.367, 6.73, 4.138], [5.976, 0.27, 5.411], [2.111, 2.377, 9.959], [9.225, 0.007, 8.288], [8.011, 5.622, 0.425], [5.668, 0.625, 1.609], [1.628, 0.335, 2.146]], "Zn": [[7.866, 8.458, 8.027], [10.191, 9.585, 5.699], [4.05, 3.259, 5.521]]}}, "run_times": ["melt and quench on the learned potential PET-MAD-S 1.6 (with VASP's single points, to correct its pressure), 6 runs (99 to 101 atoms): 3,593 to 8,481 s each on 4 vCPUs (AMD EPYC, Intel Xeon).", "r²SCAN+rVV10 relaxation in VASP, 6 runs (99 to 101 atoms): 670 to 1,212 s each on 16 vCPUs (AMD EPYC, Intel Xeon).", "r²SCAN response to a field in VASP, 4 runs (99 to 101 atoms): 991 to 2,190 s each on 16 vCPUs (AMD EPYC, Intel Xeon).", "r²SCAN+rVV10 force constants in VASP, 4 runs (99 to 101 atoms): 915 to 1,296 s each on 16 vCPUs (Intel Xeon).", "r²SCAN+rVV10 elastic constants in VASP, 5 runs (99 to 101 atoms): 2,158 to 2,965 s each on 16 vCPUs (AMD EPYC, Intel Xeon).", "HSE06 levels in VASP, 4 runs (99 to 101 atoms): 145 to 199 s each on 16 vCPUs (AMD EPYC, Intel Xeon).", "r²SCAN optical spectrum in VASP, 4 runs (99 to 101 atoms): 432 to 825 s each on 16 vCPUs (AMD EPYC, Intel Xeon).", "r²SCAN response to a field in VASP (again, by damped steps, as the Born charges had missed their sum rule), 3 runs (99 to 101 atoms): 1,603 to 3,248 s each on 16 vCPUs (AMD EPYC, Intel Xeon).", "r²SCAN+rVV10 elastic constants in VASP, with no result: 2,060 s on 16 vCPUs (Intel Xeon)."]}